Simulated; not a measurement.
{"formula": "ScPO4", "space_group": "I4_1/amd", "property": "point defect", "of": {"defect": "Hf on Sc's site"}, "method": {"name": "r²SCAN supercell at one k-point, searched from several starting structures in PBEsol, relaxed in VASP, given its energies by single points in our DFT code, corrected for its size, and set against HSE06's band edges", "program": "VASP 6.6.1 for the supercells' structures, with our DFT code for their energies, our DFT code for the band edges and the permittivity, and pydefect 0.10.1 for the correction", "known_error": "Twenty donors' levels were 0.15 eV from measured ones on average, but the seven deeper than 0.1 eV were 0.4 off and the worst 1.4; formation energies were 0.5 eV off for Schottky and Frenkel pairs, nearly all in halides, and a like calculation of neutral oxygen vacancies was 0.8 eV off. All those tests but the oxygen vacancies' had VASP's energies for the supercells, and not our DFT code's. The cells weren't relaxed again in our DFT code, which would usually change the energies only slightly. A capture's relaxation and emission peak are more sensitive to that."}, "notes": ["Charges from +1 to −1 were calculated, in a supercell of 96 atoms whose images lie 11.0 Å apart. There, at one mean-value k-point, away from Γ, VASP relaxed ten defect structures with PBEsol, and then, with r²SCAN, the best at each charge that the defect held. A relaxation stops, often at its first step in the second functional, once it is predicted to gain under 4 meV more in the first or 8 meV in the second, and that gain is counted. One that runs out of steps may have up to 50 meV left. The size correction (after Kumagai and Oba) uses a static permittivity of 10.2 to 12.7 by axis.", "Spin–orbit coupling is left out, though it is strong in the 5d shell of Hf, so any level or spin that involves that shell is less sure.", "The remaining notes are on the crystal's structure and ground state.", "The gap in r²SCAN is typically 20 to 30% too narrow, by our tests."], "caution": "Some of these results are doubtful; see the notes after them.", "structure": {"origin_choice": 2, "cell": {"a": 6.591, "c": 5.793}, "sites": [["Sc", "4a", 0, 0.75, 0.125], ["P", "4b", 0, 0.25, 0.375], ["O", "16h", 0, 0.0698, 0.2065]], "relaxed_in": "r²SCAN", "starting_structure": "a measured one from the Crystallography Open Database"}, "values": {"host_band_gap_eV": 6.7, "stable_charges": [1, 0], "further_charges_may_be_stable": true, "transition_levels": [{"charges": "+1/0", "above_valence_band_eV": 5.71, "below_conduction_band_eV": 0.98, "kind": "electron localised at the defect"}], "formation_energy_with_fermi_level_at_valence_band_top_eV": {"+1": -3.88, "0": 1.83}, "formation_energy_with_fermi_level_in_mid_gap_eV": -0.54, "growth_for_these_energies": {"favours_the_defect": "most", "chemical_potentials_from_elements_at_0_K_eV": {"Hf": -4.3, "Sc": -4.78}, "in_equilibrium_with": ["elemental P", "solid HfO₂ from the Materials Project", "solid Hf₂O(PO₄)₂ from the Materials Project"]}, "unpaired_electrons": {"+1": 0, "0": 1}, "capture_of_a_carrier": {"charge_before": 0, "captures": "hole", "zero_phonon_line_eV": 5.71, "relaxation_energy_eV": 0.8, "mean_phonon_energy_meV": 96, "huang_rhys_factor": 8.3, "classical_barrier_to_nonradiative_capture_eV": 7.55, "emission_peak_if_radiative_eV": 4.91, "emission_width_at_300_K_eV": 0.67}}, "ground_state": {"method": "r²SCAN", "program": "our DFT code", "energy_above_hull_meV_per_atom": 0, "magnetic_order": "none"}, "notes_on_the_results": {"notes": ["Aligned by the mean electrostatic potential, HSE06's valence-band top lies 0.81 eV below r²SCAN's, and its conduction-band bottom 0.65 eV above r²SCAN's, whose gap is 5.24 eV with the supercell's settings. Unless it is said below, a deep level stays put while those edges move, so its depth changes by that edge's shift.", "The formation energies and levels are from single points in our DFT code with r²SCAN, at the same k-point, on the structures that VASP relaxed: the perfect cell's and the defect's at a charge of +1, and also as the trapped electron distorts it. The elements' energies are our DFT code's too, as the chemical potentials are. The structures, the spins, the orbitals that decide which states count and the relaxation that follows a capture are VASP's. So are r²SCAN's own gap and band edges above, and the energy by which the perfect crystal traps a carrier, which therefore compares only roughly with the energies here.", "At the level (+1/0) the electron is localised on a single Sc (one with 8 O neighbours). Its energy is taken from the orbital that it fills, in the distorted cell with that orbital empty, since r²SCAN would spread it out, and moves with the conduction-band bottom from r²SCAN to HSE06. It isn't known whether the defect can turn negative, since no starting structure put a second electron into the first one's distortion.", "At a charge of +1, it has 8 O at 2.13 to 2.22 Å, where Sc had 8 O at 2.16 to 2.26 Å. At a charge of 0 the defect has the localised electron. 92% of its orbital is on one Sc. The Sc's 8 bonds to O, of 2.13 to 2.31 Å, lengthen by 0.07 Å.", "At a charge of 0 the defect can capture a hole from the valence-band top, which frees 5.71 eV. The atoms then move, by 1.2 amu^½ Å in mass-weighted distance, and give 0.80 eV to phonons, so the emission peaks at 4.91 eV. Of that relaxation, 0.32 eV is the correction for the cell's size, mostly for the ions' polarisation beyond it. The motion and its forces are only those within the cell. By the forces that set off that motion, the phonons' mean energy is 96 meV, and so the Huang–Rhys factor is 8.3. That makes the band 0.65 eV wide at half its height in the cold, and 0.67 eV at 300 K. The two states' parabolas cross 7.5 eV up, which is the classical barrier to capture without light. Any error in HSE06's gap passes into these energies. Stiff modes rule the phonons' mean energy, so the Huang–Rhys factor is a lower bound. This isn't the light of a transition within Hf's own d or f shells, which wasn't calculated. The hole is taken from its band's edge, though by this method it first traps itself in this crystal, by 0.40 eV, which would lower the zero-phonon line by as much. In our tests in GaN, this method's emission peaks were 0.15 to 0.9 eV too low.", "Where Hf has a partly filled d or f shell, its levels are less sure, since r²SCAN misplaces such a shell. At a charge of −1 the extra electrons spread widely from each of the search's usual starting structures that settled in PBEsol, whose conduction band lies too low. So four distorted starting structures were relaxed again at a k-point where that band lies 0.09 eV higher. None gave a settled structure with those electrons localised in the gap. A DX centre isn't ruled out.", "By this method an electron also traps itself in the perfect crystal, by 0.70 eV, so no more than the rest of its depth binds it to the defect.", "O₂ is taken as no richer than at 1000 K and 1 bar, and all else is at 0 K. With the Fermi level less than 3.88 eV above the valence-band top its energy is below zero, so it would form until it had pushed the Fermi level back.", "Only the nearest neighbours are listed, so longer bonds may be left out. HSE06 often makes so wide a gap too narrow, by a few tenths of an eV or, in the widest, by over 2 eV, so levels may lie further from one edge or both than is given, and one just inside the true gap may be missed. The edges' error also passes into the formation energies of charged states, and of those with a shallow or localised carrier."]}, "run_times": {"this_property": ["Our DFT code, r²SCAN single point, 4 runs: from 6 s (12 atoms, 72 k-points) to 59 s (96 atoms, 1 k-point, charged cell) on 4 vCPUs (Intel Xeon), summing to 2.1 min.", "Our DFT code, HSE06 single point with band energies (12 atoms, 45 k-points, bands at 3 k-points): 20 s on 16 vCPUs (AMD EPYC).", "Our DFT code, r²SCAN single point with band energies (12 atoms, 192 k-points, bands at 4 k-points): 6 s on 4 vCPUs (AMD EPYC).", "Our DFT code, r²SCAN DFPT Γ-point phonons, permittivity and Born charges with their ground state (12 atoms, 72 k-points, further k-points of its own for the field's response): 12 s on 16 vCPUs (Intel Xeon).", "pydefect, finite-size charge corrections, 14 runs: 2 to 5 s each on 4 vCPUs (AMD EPYC), summing to 44 s.", "Our DFT code, r²SCAN single point with band energies (12 atoms, 192 k-points, bands at 18 k-points): 13 s on 4 vCPUs (Intel Xeon).", "Its runs, timed or not, include those on the perfect crystal, and any on an element, but not those behind its hull of competing phases."]}}